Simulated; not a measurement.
{"formula": "Bi6ZrO12", "space_group": "R-3", "property": "surface energy and work function", "of": {"face": "(1 0 -1 1)", "termination": "O, with BiO at 0.20 Å beneath it as cut"}, "method": {"name": "r²SCAN on a slab", "program": "dft", "known_error": "In our r²SCAN tests, work functions were 0.2 eV too low on average and up to 0.7 (37 faces of 16 crystals), and five elements' mean surface energies within 21% of measurement; compounds' are untested."}, "notes": ["The surface stress is rough: in our test on one face of a metal, it went from 0.8 to 1.9 N/m with the mesh and the thickness.", "The slab is bare and stoichiometric. A learned potential (PET-OMat) chose its cut and starting positions, from which r²SCAN relaxed it, with its middle held. A reconstruction may have been missed, and no other thickness was tried.", "The values leave out spin–orbit coupling.", "The remaining notes are on the crystal's structure and ground state.", "Without a U, r²SCAN can turn an insulating oxide or halide with moments into a metal.", "r²SCAN can give a metal moments that are too large, or that the real one lacks, and can choose the wrong order."], "caution": "Some of these results are doubtful; see the notes after them.", "values": {"surface_energy_J_per_m2": null, "work_function_eV": null, "tensile_surface_stress_averaged_over_directions_N_per_m": -1.8, "outer_atoms_move_out_from_slab_middle_A": {"O": -0.97}}, "structure": {"cell": {"a": 10.237, "c": 9.611}, "sites": [["Bi", "18f", 0.0451, 0.2464, 0.6649], ["Zr", "3a", 0, 0, 0], ["O", "18f", 0.0395, 0.1898, 0.8827], ["O", "18f", 0.0378, 0.2056, 0.3824]], "relaxed_in": "r²SCAN", "starting_structure": "a calculated one from the Alexandria database", "slab": {"atoms": 38, "thickness_A": 13.0, "surface_cell": {"a": 6.72, "b": 6.72, "gamma": 99.2}}}, "ground_state": {"method": "r²SCAN", "program": "dft", "energy_above_hull_meV_per_atom": 91, "magnetic_order": "ferromagnetic", "kind_of_order_is_decided_in_this_method": false}, "notes_on_the_results": {"notes": ["Relaxed in a learned potential, the crystal would itself distort in this face's cell. That may have lowered the surface energy by up to 0.03 J/m², so it isn't given as a value. The slab's free planes may have distorted too, so its other values are less sure.", "The crystal has next to no gap, but the slab has one of 0.85 eV, and its Fermi level is taken at the middle of that. So its levels are unreliable, and aren't given as values.", "Relaxing forms new Bi–O bonds of 2.10 Å in place of severed ones.", "It moves O atoms by up to 1.1 Å, so the values are of a face that has rearranged, and may no longer end as it was cut.", "The slab loses the crystal's weak moments, of up to 0.15 μB, so its energy is counted from the crystal without them. A run can lose moments even where they would lower its energy, so a slab with moments may be lower.", "The atoms of so soft a crystal can stay where the learned potential left them, with forces under the limit, so the outer atoms' moves are unsure.", "The cut breaks 13.4 Bi–O (2.16 to 2.21 Å) bonds per nm², besides 4.5 Bi–O (2.74 Å) contacts, for the two new faces together.", "Another cut of this face gives 0.34 J/m², as the mean of its two sides.", "The remaining notes are on the crystal's structure and ground state.", "The magnetic order is undecided, since the lowest states are too close to rank with confidence.", "The ground state's Fermi level lies about 0.3 eV below a gap of about 3.1 eV, with 2 holes between them for every 19 atoms.", "By the formula's charges, its Bi has a partly filled s shell, so in the real crystal those ions may split into two valences, and have no moments. In our tests the lowest forms of BaBiO₃, SrBiO₃ and BiO₂ had two Bi sites and no moments."]}, "run_times": {"this_property": ["The learned potential PET-OMat, first guess at the structure, which DFT may not use (19 atoms): 10 s on 4 vCPUs (Intel Xeon).", "The learned potential PET-OMat, screening and relaxations of candidate slabs, 6 runs: from 10 s (at most 96 atoms) to 7.3 min (at most 96 atoms, 12 faces) on 16 vCPUs, summing to 18 min.", "r²SCAN relaxation in a fixed cell, 8 runs (spin-polarised, cell with vacuum): from 5.0 min (38 atoms, 36 k-points, 10 steps) to 38 min (114 atoms, 12 k-points, 15 steps) on 16 vCPUs, summing to 1.9 h.", "r²SCAN single point, 11 runs: from 68 s (19 atoms, 810 k-points) to 20 min (114 atoms, 24 k-points, spin-polarised, cell with vacuum) on 16 vCPUs, summing to 57 min.", "r²SCAN single point with band energies, 2 runs (cell with vacuum): 2.5 min (38 atoms, 81 k-points, bands at 20 k-points) and 9.3 min (114 atoms, 24 k-points, bands at 14 k-points) on 16 vCPUs (Intel Xeon).", "Together these used 54 vCPU-hours.", "These runs were for 6 cuts of its faces together."]}}